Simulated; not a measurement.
{"formula": "K2B4O5(OH)4", "space_group": "Pbcn", "property": "effective masses", "method": {"name": "r²SCAN without spin–orbit coupling or phonons, as the bare bands' conductivity masses, averaged over each edge's carriers at 300 K", "program": "The DFT code and BoltzTraP2 26.3.1", "known_error": "We have no test on bands as narrow as its holes', whose masses depend strongly on the functional, and whose real carriers often hop as small polarons, while in our tests the electrons' masses of 12 semiconductors were 8% off HSE06's."}, "notes": ["A carrier's mass is the harmonic mean over directions.", "The distance to the next band is the least at one k-point, among the states within 0.1 eV of the edge.", "A density-of-states mass gives the effective density of states at 300 K, and can lie under the conductivity mass where a band isn't parabolic.", "The remaining notes are on the crystal's structure and ground state.", "The gap in r²SCAN is typically 20 to 30% too narrow, by our tests."], "values": {"electron_mass_mₑ": 0.65, "electron_masses_by_direction_mₑ": {"along b": 0.58, "along a": 0.65, "along c": 0.73}, "electron_density_of_states_mass_mₑ": 0.64, "effective_density_of_conduction_states_at_300_K_per_cm3": 1.3e+19, "conduction_bottom_at": "Γ", "distance_to_the_next_conduction_band_eV": 0.49, "hole_mass_mₑ": 18, "hole_masses_by_direction_mₑ": {"along a": 13, "along c": 20, "along b": 26}, "hole_density_of_states_mass_mₑ": 11, "effective_density_of_valence_states_at_300_K_per_cm3": 8.9e+20, "valence_top_at": "Γ", "distance_to_the_next_valence_band_eV": 0.0}, "structure": {"cell": {"a": 10.156, "b": 6.635, "c": 12.129}, "sites": [["K", "8d", 0.1398, 0.1585, 0.0683], ["H", "8d", 0.0856, 0.3341, 0.4998], ["H", "8d", 0.146, 0.1433, 0.8071], ["B", "8d", 0.0467, 0.3719, 0.659], ["B", "8d", 0.1676, 0.4604, 0.3083], ["O", "4c", 0, 0.7547, 0.25], ["O", "8d", 0.0604, 0.5142, 0.8758], ["O", "8d", 0.0855, 0.2496, 0.5657], ["O", "8d", 0.1625, 0.4929, 0.6987], ["O", "8d", 0.2211, 0.1175, 0.8563]], "relaxed_in": "r²SCAN", "starting_structure": "a measured one from the Crystallography Open Database"}, "ground_state": {"method": "r²SCAN", "program": "dft", "energy_above_hull_meV_per_atom": 0, "magnetic_order": "none"}, "run_times": {"this_property": ["r²SCAN single point with band energies, 6 runs (76 atoms, 12 k-points): from 17 s (bands at 20 k-points) to 2.1 min (bands at 320 k-points) on 16 vCPUs (AMD EPYC), summing to 6.4 min.", "BoltzTraP2, band interpolation and Boltzmann transport (76 atoms, 12 bands, 234 irreducible k-points): 9 s on 4 vCPUs (AMD EPYC).", "Together these used 1.7 vCPU-hours."]}}